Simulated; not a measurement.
{"formula": "Tl3BiPu2Se6", "space_group": "C2/m", "property": "magnetic ground state among collinear orders", "method": {"name": "r²SCAN+rVV10", "program": "dft", "known_error": "On compounds of Ce, Yb and the actinides in our tests, it told rightly whether a magnet has a net moment or is an antiferromagnet in 29 of 41, and gave moments to 30 of 43 that have no magnetic order."}, "notes": ["The moments are spins alone, and a site's is that within a sphere whose radius is about 0.4 of its atom's shortest bond.", "A label such as Se2 counts that element's sites, in the structure's order.", "The values with spin–orbit coupling rest on a further run, with no atom moved and the spins started along c. All the others leave it out. A small change in an actinide's spin doesn't show that the coupling matters little.", "A partly filled 5f shell has several states in r²SCAN, and a calculation can end in one that is up to 0.1 eV per atom above the lowest, with another gap and another ranking of the magnetic orders.", "The moments on plutonium are the spins alone, without the orbital moment, which opposes the spin and is usually as large or larger. The real moments on plutonium, and their order, may be quite different, or they may vanish. With five 5f electrons plutonium's real moment is about 1 μB at most, and with six it is zero, so a larger spin here doesn't mean a larger real moment.", "r²SCAN puts the filled 5f levels of plutonium too high and the empty ones too low, so the real gap may be much wider than r²SCAN's.", "The ground state's band edges weren't searched for again with spin–orbit coupling, so its gap with that may be too wide. The ground state's two gaps alone don't show whether spin–orbit coupling has inverted the bands.", "With spin–orbit coupling a gap in r²SCAN+rVV10 is usually too narrow, unless the bands are inverted, so it needn't be nearer the real one than the gap without."], "caution": "Some of these results are doubtful; see the notes after them.", "structure": {"cell": {"a": 7.334, "b": 12.886, "c": 7.974, "beta": 108.27}, "sites": [["Tl", "2a", 0, 0, 0], ["Tl", "4g", 0, 0.3321, 0], ["Bi", "2d", 0, 0.5, 0.5], ["Pu", "4h", 0, 0.1663, 0.5], ["Se", "4i", 0.2341, 0, 0.7129], ["Se", "8j", 0.2382, 0.3328, 0.7108]], "relaxed_in": "r²SCAN+rVV10", "starting_structure": "a calculated one from the Alexandria database"}, "values": {"magnetic_order": "antiferromagnetic", "kind_of_order_is_decided_in_this_method": true, "net_moment_μB_per_formula_unit": 0.0, "site_moments_μB": {"Pu": [4.83, -4.83], "Se2": [0.05, -0.05]}, "with_spin_orbit": {"sizes_of_spin_moments_μB": {"Pu": 4.64}}, "without_it_on_the_same_k_points": {"sizes_of_spin_moments_μB": {"Pu": 4.83}}, "list_of_orders": [{"order": "the ground state's order (spins opposed in none of the Pu–Pu pairs at 4.25 Å, all at 4.29 Å and all at 7.96 Å)", "energy_meV_per_magnetic_atom": -3.3}, {"order": "spins opposed in none of the Pu–Pu pairs at 4.25 Å, all at 4.29 Å and none at 7.96 Å", "energy_meV_per_magnetic_atom": -2.4}, {"order": "spins opposed in none of the Pu–Pu pairs at 4.25 Å, none at 4.29 Å and all at 7.96 Å", "energy_meV_per_magnetic_atom": -1.4}, {"order": "parallel spins", "energy_meV_per_magnetic_atom": 0}, {"order": "spins opposed in all of the Pu–Pu pairs at 4.25 Å, all at 4.29 Å and none at 7.96 Å", "energy_meV_per_magnetic_atom": 1.7}]}, "ground_state": {"method": "r²SCAN+rVV10", "program": "dft", "energy_above_hull_meV_per_atom": 2}, "notes_on_the_results": {"notes": ["By their coarse meshes of k-points, the list's energies can be several meV off.", "Spins are parallel out to 4.25 Å, and opposed in all of the Pu–Pu pairs at 4.29 Å.", "This is the lowest state found from ten collinear starts. The list's distances and energies, per Pu, are from rougher runs with fewer k-points, on the structure relaxed from parallel spins. With the full k-points, and relaxed only where that promised a gain, this state lies 3.2 meV per Pu below parallel spins. Relaxing this order promised next to no gain, so its structure is the one to which the parallel start relaxed. The list leaves out further states, from +1.3 up."]}}